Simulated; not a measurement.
{"formula": "ScRhO3", "space_group": "P2_1/c", "property": "surface energy and band edges", "of": {"face": "(0 0 1)", "termination": "half a plane of O, with Sc at 0.21 Å, Sc at 0.32 Å, 2 O at 1.09 Å, 2 O at 1.60 Å, 4 Rh at 1.90 Å, 2 O at 2.21 Å, 2 O at 2.72 Å, Sc at 3.49 Å, Sc at 3.60 Å and 4 O at 3.78 Å beneath it as cut"}, "method": {"name": "r²SCAN on a slab, with HSE06 for the band edges that are marked so", "program": "dft", "known_error": "In our tests on ten faces, ionisation energies were on average 0.4 eV off in HSE06 and 0.8 in r²SCAN, and up to 1.1 and 1.7 too low (MgO), and seven faces' affinities 0.3 and 0.4 eV off on average, and up to 0.9 and 1.2; the surface energy is untested."}, "notes": ["The band edges are the crystal's own, and leave out the face's states in the gap.", "The cut leaves half of one plane on each side, and a face that ends in a whole plane can have very different values.", "The cut breaks 14.4 Sc–O (2.05 to 2.27 Å) and 7.2 Rh–O (2.03 to 2.09 Å) bonds per nm², for the two new faces together.", "The slab is bare and stoichiometric. A learned potential (PET-OMat) chose its cut and starting positions, from which r²SCAN relaxed it, with its middle held. A reconstruction may have been missed.", "The remaining notes are on the crystal's structure and ground state.", "In our tests on compounds of Rh, Ir, Pd, Pt or Au with oxygen or a halogen, the gap in r²SCAN was typically 30 to 50% narrower than HSE06's, which may itself be too wide."], "structure": {"cell": {"a": 7.466, "b": 7.45, "c": 10.293, "beta": 133.11}, "sites": [["Sc", "4e", 0.0639, 0.2342, 0.2891], ["Sc", "4e", 0.432, 0.7409, 0.7252], ["Rh", "2a", 0, 0, 0], ["Rh", "2b", 0.5, 0, 0], ["Rh", "2c", 0, 0, 0.5], ["Rh", "2d", 0.5, 0, 0.5], ["O", "4e", 0.0734, 0.7483, 0.9643], ["O", "4e", 0.1471, 0.5452, 0.7535], ["O", "4e", 0.2139, 0.5985, 0.2535], ["O", "4e", 0.2923, 0.1009, 0.5456], ["O", "4e", 0.3484, 0.0361, 0.1081], ["O", "4e", 0.4251, 0.25, 0.3899]], "relaxed_in": "r²SCAN", "starting_structure": "a calculated one from the Materials Project", "slab": {"atoms": 120, "thickness_A": 22.5, "surface_cell": {"a": 7.47, "b": 7.45, "gamma": 90.0}}}, "values": {"surface_energy_J_per_m2": 2.08, "ionisation_energy_eV": 4.88, "electron_affinity_eV": 3.35, "ionisation_energy_hse06_eV": 5.81, "electron_affinity_hse06_eV": 2.83, "gap_at_face_eV": 0.2, "filled_surface_states_above_valence_top_eV": 0.35, "empty_surface_states_below_conduction_bottom_eV": 0.98, "tensile_surface_stress_averaged_over_directions_N_per_m": 0.0, "outer_atoms_move_out_from_slab_middle_A": {"O": -0.09}}, "ground_state": {"method": "r²SCAN", "program": "dft", "energy_above_hull_meV_per_atom": 2, "magnetic_order": "none"}, "notes_on_the_results": {"notes": ["Relaxing forms new Sc–O bonds of 2.10 Å in place of severed ones.", "The remaining notes are on the crystal's structure and ground state.", "An estimate puts this formula's other structure higher. It rests on a stored DFT result in the DFT code's r²SCAN+rVV10, shifted by a fit to the scale of the DFT code's r²SCAN. Only the shift depends on a structure that a learned potential relaxed."]}, "run_times": {"this_property": ["The learned potential PET-OMat, first guess at the structure, which DFT may not use (40 atoms): 12 s on 4 vCPUs (AMD EPYC).", "The learned potential PET-OMat, screening and relaxations of candidate slabs, 4 runs: from 91 s (at most 128 atoms, 1 face) to 12 min (at most 200 atoms, 4 faces) on 16 vCPUs (AMD EPYC), summing to 23 min.", "r²SCAN single point, 17 runs: from 11 s (40 atoms, 36 k-points) to 9.2 min (120 atoms, 64 k-points, cell with vacuum) on 16 vCPUs (AMD EPYC), summing to 42 min.", "r²SCAN relaxation in a fixed cell, 7 runs (cell with vacuum): from 52 s (80 atoms, 9 k-points, 6 steps) to 7.3 min (120 atoms, 25 k-points, 8 steps) on 16 vCPUs (AMD EPYC), summing to 17 min.", "r²SCAN single point with band energies, 3 runs (120 atoms, cell with vacuum): from 2.8 min (16 k-points, bands at 16 k-points) to 9.6 min (64 k-points, bands at 20 k-points) on 16 vCPUs (AMD EPYC), summing to 15 min.", "r²SCAN single point with band energies (40 atoms, 3×3×3 k-mesh, bands at 1 k-point): 17 s on 4 vCPUs (AMD EPYC).", "HSE06 single point with band energies (40 atoms, 3×3×3 k-mesh, bands at 1 k-point): 40 s on 16 vCPUs (AMD EPYC).", "HSE06 single point, 3 runs (80 atoms, 9 k-points, cell with vacuum): 4.0 to 6.0 min each on 16 vCPUs (AMD EPYC), summing to 14 min.", "Together these used 30 vCPU-hours.", "These runs were for 4 cuts of its faces together."]}}